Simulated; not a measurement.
{"formula": "Mg6GaSi", "space_group": "Amm2", "property": "electric field gradients and quadrupole couplings", "method": {"name": "r²SCAN", "program": "dft", "known_error": "In our tests on 74 crystals, 83 quadrupole couplings of various elements lay typically 10% from the measured ones, and within 25% four times in five, though small ones can be far off."}, "notes": ["The gradients are for atoms at rest. Vzz is the tensor's principal value of largest size. A coupling is the size of eQVzz/h, for the isotope's tabulated quadrupole moment Q (Stone, IAEA, INDC(NDS)-0833, 2021). A site's number counts its element's sites in the structure's order."], "caution": "Some of these results are doubtful; see the notes after them.", "values": {"sites": {"Mg1": {"Vzz_1e21_V_per_m2": 0.59, "asymmetry": 0.25, "isotope": "25Mg", "quadrupole_coupling_size_MHz": 2.84, "highest_NQR_line_MHz": 0.842}, "Mg2": {"Vzz_1e21_V_per_m2": 0.87, "asymmetry": 0.15, "isotope": "25Mg", "quadrupole_coupling_size_MHz": 4.16, "highest_NQR_line_MHz": 1.24}, "Mg3": {"Vzz_1e21_V_per_m2": 0.51, "asymmetry": 0.66, "isotope": "25Mg", "quadrupole_coupling_size_MHz": 2.47, "highest_NQR_line_MHz": 0.691}, "Mg4": {"Vzz_1e21_V_per_m2": 0.77, "asymmetry": 0.29, "isotope": "25Mg", "quadrupole_coupling_size_MHz": 3.71, "highest_NQR_line_MHz": 1.09}, "Ga": {"Vzz_1e21_V_per_m2": -7.08, "asymmetry": 0.68, "Vzz_axis": "along a", "isotope": "69Ga", "quadrupole_coupling_size_MHz": 29.3, "highest_NQR_line_MHz": 15.7}, "Si": {"Vzz_1e21_V_per_m2": -2.13, "asymmetry": 1.0}}}, "structure": {"cell": {"a": 4.341, "b": 7.777, "c": 9.592}, "sites": [["Mg", "2a", 0, 0, 0], ["Mg", "2b", 0.5, 0, 0.2227], ["Mg", "4d", 0, 0.203, 0.724], ["Mg", "4e", 0.5, 0.2065, 0.4921], ["Ga", "2a", 0, 0, 0.415], ["Si", "2b", 0.5, 0, 0.8079]], "relaxed_in": "r²SCAN", "starting_structure": "a calculated one from the Alexandria database"}, "ground_state": {"method": "r²SCAN", "program": "dft", "energy_above_hull_meV_per_atom": 98, "magnetic_order": "none"}, "notes_on_the_results": {"notes": ["By Löwdin's projections, Ga's p orbital along the axis of Vzz holds 1.36 electrons, and the two across it 1.23 each on average. These counts move charge from anions to cations, so they compare only between sites with like neighbours, and to about 0.03 electron. In our tests an imbalance of under 0.2 electron followed the gradient poorly.", "At Mg1, Mg2, Mg3, Mg4 and Si, a coarser mesh of k-points may change the gradient by up to a quarter, or by 0.04 × 10²¹ V/m² where it is small.", "Where the asymmetry is near 1, Vzz's sign and axis say little."]}, "run_times": {"this_property": ["r²SCAN single point with electric field gradients, 2 runs (8 atoms): 25 s (1,152 k-points) and 50 s (2,420 k-points) on 16 vCPUs (Intel Xeon).", "r²SCAN single point (8 atoms, 540 k-points): 61 s on 4 vCPUs (Intel Xeon).", "Together these used 24 vCPU-minutes."]}}